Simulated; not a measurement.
{"formula": "Mn2Se3", "space_group": "R-3m", "property": "plasma frequency and Fermi velocity", "method": {"name": "r²SCAN+rVV10", "program": "The DFT code and BoltzTraP2 26.3.1", "known_error": "In our tests on 28 metals, its plasma frequencies missed the measured ones by 13% in the median and were mostly too high, most of all in the magnets Fe and FeSn, at 1.7 and 2.6 times the measured."}, "notes": ["BoltzTraP2 interpolated the bands from 595 irreducible k-points. The sums over the Fermi surface are at 300 K, without spin–orbit coupling. The plasma frequency is Drude's, unscreened. All electrons are taken to have one mean free path λ, which isn't calculated. Correlations that make electrons heavier are left out.", "These are the figures of the magnetic order that is given, and can change much with that order.", "The remaining notes are on the crystal's structure and ground state.", "Without a U, r²SCAN+rVV10 can turn an insulating sulfide or selenide with moments into a metal, as r²SCAN did GaV₄S₈ in our tests, though most such metals had no gap in HSE06 either.", "r²SCAN+rVV10 can give a metal moments that are too large, or that the real one lacks, and can choose the wrong order.", "r²SCAN's large moments on Mn made several metals' volumes over 5% too large in our tests."], "caution": "The crystal's structure or ground state is in some doubt; see the notes after the results.", "values": {"plasma_frequency_eV": 2.86, "rms_fermi_velocity_1e5_m_per_s": 5.35, "resistivity_times_mean_free_path_1e-16_ohm_m2": 34.0, "lowest_plasma_frequency_eV": 2.03, "highest_plasma_frequency_eV": 3.2, "resistivity_times_mean_free_path_along_best_axis_1e-16_ohm_m2": 28.3, "resistivity_times_mean_free_path_along_worst_axis_1e-16_ohm_m2": 57.4, "spin_polarisation_of_current_percent": 100}, "structure": {"cell": {"a": 3.668, "c": 26.711}, "sites": [["Mn", "6c", 0, 0, 0.3953], ["Se", "3a", 0, 0, 0], ["Se", "6c", 0, 0, 0.2221]], "relaxed_in": "r²SCAN+rVV10", "starting_structure": "a calculated one from the Alexandria database"}, "ground_state": {"method": "r²SCAN+rVV10", "program": "dft", "energy_above_hull_meV_per_atom": 34, "magnetic_order": "ferromagnetic"}, "notes_on_the_results": {"notes": ["The plasma frequency is 3.20 eV in the ab plane and 2.03 along c, with a root mean square of 2.86.", "The resistivity times λ is 28.3 × 10⁻¹⁶ Ω m² in the ab plane and 57.4 along c, with a harmonic mean of 34.0.", "The mean plasma frequency is 2.86 eV for the majority spin and 0.00 eV for the minority spin, which add in squares. In these sums the two spins have 0.23 and 0.00 states per eV and atom. With one relaxation time, the current's spin polarisation is 100%, in favour of the majority spin.", "The remaining notes are on the crystal's structure and ground state.", "Another structure of this formula, one from Alexandria in space group C2/m, lies 28 meV per atom below the crystal.", "The Mn ions lie on a symmetry axis and, by a rough count from the net moment, may have their d level partly filled, and no run started from a Jahn–Teller distortion that alternates from ion to ion. So r²SCAN+rVV10 could have missed a gap that needs such a distortion, or an order of the orbitals or charges."]}, "run_times": {"this_property": ["r²SCAN+rVV10 single point with band energies, 5 runs (5 atoms, 968 k-points, spin-polarised): from 13 s (bands at 88 k-points) to 21 s (bands at 320 k-points) on 16 vCPUs, summing to 81 s.", "BoltzTraP2, band interpolation and Boltzmann transport, 3 runs (5 atoms, 6 bands): from 6 s (88 irreducible k-points) to 8 s (595 irreducible k-points) on 4 vCPUs (AMD EPYC), summing to 22 s.", "Together these used 23 vCPU-minutes."]}}